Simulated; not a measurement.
{"film": "amorphous InGaZnO₄ of low density (4.75 g/cm³)", "defect": "an oxygen vacancy", "method": "Plane-wave PAW DFT in VASP 6.6.1, with the potentials In_d, Ga_d_GW, Zn, O and H, at 450 eV, in a periodic amorphous cell of about 72 metal atoms, made self-consistent at the one k-point (¼, ¼, ¼). Each run begins with a rough one in PBEsol, which in a charged cell gives a BRMIX warning, as it starts from neutral atoms. Every run is a single point at a structure that r²SCAN relaxed in our DFT code, in a cell that a learned potential had quenched. A defect's structure is a minimum from a search about one site. It needn't be the lowest there, nor its charge the stable one. The cell has one defect for about 100 O, and a uniform background cancels any charge. Its O are matched to the perfect film's by the least movement, which also names any vacant site, and a distance from the defect is from the nearest of that site and its H. r²SCAN and LAK are meta-GGAs, and HSE06 is a screened hybrid. A shift is a core electron's binding energy, as XPS sees it, less its element's mean in the perfect cell. An initial-state shift has no hole, and is that of the depth of r²SCAN's 1s level, for the metals too. A shift with the hole comes from the cost in total energy of taking an electron from one atom's O 1s, In 3d, Ga 2p or Zn 2p shell and out of the cell, while the valence electrons relax, without spin, and the atoms and the other core electrons are held. That cost less the 1s level's depth is set against its mean over eight O, or two atoms of that metal, drawn at random from the perfect cell, and the difference is added to the initial-state shift. A defect's cell is aligned with the perfect one on the levels of the half of the atoms that lie furthest from the defect. The atoms described are any hydroxyl's O, the nearest metal to any H on metal and, where electrons are trapped, the nearby metal or pair of metals whose spheres gain most s electrons in r²SCAN. Beside an H, those must also match the metals that hold the electrons in our DFT code. If that leaves no O or no metal, the most changed one is added, which is that within 4 Å whose 1s level the defect moves most, up or down. In, Ga and Zn count as bonded to O within 2.65, 2.35 and 2.5 Å, and to H within 2.45, 2.2 and 2.25, and H to O within 1.3.", "film's_making": "The film is modelled by 8 cubic, periodic and stoichiometric cells of 168 atoms, with no surface and no hydrogen of their own. A learned potential cooled each from a melt, at 10 K/ps from 1,900 to 700 K, in a swollen box that it then released, which left it less dense, with wider voids. r²SCAN relaxed the cells to zero pressure, though a cube keeps a shear stress of about 1 GPa, and aged them: it put a vacancy (neutral, and +2) or a proton at each O, or a hydride beside each metal atom, relaxed, undid that and relaxed again, and kept any form that was over 0.04 eV lower with no O–O or metal–metal bond. A wider search can still find lower ones. A sputtered or ALD film isn't made so, and its structure may differ.", "known_errors": "An initial-state shift can have the wrong sign beside a defect: in our first 450 or so defects, r²SCAN's hole added 0.4 to 1.0 eV at a hydroxyl, and took 0.3 to 1.0 eV from a metal with trapped electrons, 0.2 ± 0.1 from a hydride's metal and 0.1 ± 0.2 from an O beside a vacancy. Beside a charged defect that was alone, with no free carriers, the shifts would be roughly 0.2 eV higher for each positive charge and lower for each negative one, which can be 100% of them, and that isn't added. The few drawn atoms leave the zero of the shifts with a hole unsure by about 0.04 eV, or 8% of a shift of 0.5 eV. In five defects' cells, a cutoff of 600 eV or four k-points moved r²SCAN's shifts by at most 0.01 eV, or 2% of their mean size. Between gases, such shifts were within about 5% of those of PySCF with all electrons, though each metal had only two or three gases. No larger cell was tried, and no second code has repeated a film.", "lab_check": "Against hydroxyls' measured O 1s shifts in eight crystalline hydroxides and oxyhydroxides, r²SCAN's were 14% (0.16 eV) off on average, mostly too small, which passes our bar of 25%. LAK's and HSE06's were 12% off. In amorphous InGaZnO₄, ZnGa₂O₄ and ZnAl₂O₄, seven separations of O 1s from a metal's line, less the same in that metal's own oxide, were 92% (0.23 eV) off in r²SCAN, which misses that bar, though the sources themselves scatter by 0.1 to 0.3 eV. The shifts of metal–metal bonds in GaSe and InSe had the right sign and were 33% too small, but are too few for a test. No shift at a vacancy or a hydride was checked.", "series": "XPS shifts: oxygen vacancies in amorphous InGaZnO₄ of low density (4.75 g/cm³)", "cell": {"name": "cell 2, site 127", "atoms_with_no_defect": "In24 Ga24 Zn24 O96", "side_Å": 13.91, "film's_density_g/cm³": 4.75}, "charge": "+2", "metals_about_the_vacant_site_in_the_perfect_film": "InGa2", "atoms_within_4_Å_of_the_defect_or_described_below,_by_their_numbers_in_this_cell,_xyz_in_Å": "the vacant site: 0.00 0.00 0.00; O 158: 0.47 -1.97 -1.08; In 16: -1.46 -1.27 -1.55; Ga 36: 2.13 -1.26 -0.73; O 131: 2.13 0.32 -1.67; Ga 46: -0.23 2.82 0.22; O 96: -1.03 2.26 1.72; O 146: -0.11 2.55 -1.62; O 74: -2.50 -1.93 0.10; Zn 69: -0.66 0.95 3.06; Zn 65: -1.77 -2.04 1.86; Zn 57: 2.18 2.15 -1.20; O 100: 1.66 2.81 0.52; O 89: 2.67 -1.77 0.93; O 166: -2.02 0.28 -2.72; Zn 53: 2.27 -0.61 2.62; O 144: -1.40 -0.80 3.24; O 133: 1.35 1.11 3.18; Ga 26: -1.01 1.76 -3.09; Zn 66: 2.70 2.08 2.04; O 86: 1.16 -2.05 3.22", "atoms": [{"line": "O 1s of atom 158", "is": "the most changed O within 4 Å", "neighbours_(and_how_many_O_each_metal_has)": "Ga at 1.84 Å (4 O), Ga at 1.90 Å (4 O), In at 2.11 Å (4 O)", "from_the_defect_Å": 2.3, "in_the_perfect_film": "Ga at 1.84 Å (4 O), Ga at 1.84 Å (4 O), In at 2.18 Å (5 O)", "moved_from_there_Å": 0.48, "initial-state_shift_in_r²SCAN_eV": 0.7, "of_which_the_change_from_the_perfect_film_eV": 0.7, "shift_with_the_hole_eV": {"r²SCAN": 0.76, "LAK": 0.79, "HSE06": 0.82}}, {"line": "In 3d of atom 16", "is": "the most changed metal within 4 Å", "neighbours": "O at 2.02, 2.06, 2.07 and 2.11 Å; nearest metal Ga at 3.13 Å", "from_the_defect_Å": 2.48, "in_the_perfect_film": "O at 2.06, 2.09, 2.15, 2.18 and 2.23 Å; nearest metal Ga at 3.06 Å", "moved_from_there_Å": 0.26, "initial-state_shift_in_r²SCAN_eV": 0.85, "of_which_the_change_from_the_perfect_film_eV": 0.61, "shift_with_the_hole_eV": {"r²SCAN": 0.85, "LAK": 0.82, "HSE06": 0.96}}], "other_atoms_within_4_Å": {"columns": "the atom (and its neighbours), its distance from the defect in Å, its initial-state shift in r²SCAN, and the change in that from the perfect film, in eV", "rows": ["Ga 36 (4 O) 2.58 0.47 0.41", "O 131 (InGaZn) 2.72 0.52 0.32", "Ga 46 (4 O) 2.83 0.54 0.42", "O 96 (InGaZn) 3.02 0.33 0.62", "O 146 (InGa2Zn, was InGa2) 3.03 0.92 0.40", "O 74 (InGaZn) 3.17 0.80 0.38", "Zn 69 (4 O) 3.27 0.40 0.32", "Zn 65 (3 O) 3.28 1.01 0.18", "Zn 57 (4 O, was 3 O) 3.29 0.50 -0.24", "O 100 (InGaZn2) 3.30 0.73 0.14", "O 89 (In2GaZn) 3.34 0.26 0.11", "O 166 (InGaZn) 3.40 0.41 0.41", "Zn 53 (4 O) 3.52 0.22 0.01", "O 144 (GaZn2) 3.62 0.75 0.17", "O 133 (Zn4) 3.62 0.18 0.24", "Ga 26 (4 O) 3.69 0.09 0.25", "Zn 66 (4 O) 3.97 0.21 0.08", "O 86 (InGaZn) 3.99 -0.03 0.00"]}, "initial-state_shifts_in_r²SCAN_of_the_cell's_95_O": {"mean_change_from_the_perfect_film_of_the_11_within_4_Å_eV": 0.32, "greatest_eV": {"here": 1.26, "at_the_same_sites_in_the_perfect_film": 1.26}, "number_over_+0.8_eV": {"here": 4, "at_the_same_sites_in_the_perfect_film": 3}}, "rough_addition_to_the_shifts_beside_the_defect_if_it_were_alone,_with_no_background_or_free_carriers,_as_a_point_charge_in_the_film's_calculated_static_permittivity_eV": 0.6, "mean_seconds_for_one_hole_on_16_vCPUs,_with_the_last_two_starting_from_r²SCAN's_orbitals": {"the start in PBEsol": 226, "r²SCAN": 420, "LAK": 444, "HSE06": 2301}, "run_times": ["r²SCAN ground state, with core levels and field gradients, in VASP, 2 runs (167 to 168 atoms): 542 to 800 s each on 16 vCPUs (AMD EPYC, Intel Xeon).", "single points with a core hole in r²SCAN, then LAK, then HSE06, in VASP, 2 runs (167 atoms): 3,266 to 3,520 s each on 16 vCPUs (Intel Xeon).", "LAK ground state, with core levels and field gradients, in VASP (167 atoms): 974 s on 16 vCPUs (AMD EPYC).", "HSE06 ground state, with core levels and field gradients, in VASP (167 atoms): 3,274 s on 16 vCPUs (Intel Xeon)."]}